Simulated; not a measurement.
{"formula": "UTe2I2", "space_group": "C2/m", "property": "altermagnetism and spin splitting", "method": {"name": "r²SCAN+rVV10", "program": "dft", "known_error": "Its classing of a given order agreed with a second analysis for all 137 antiferromagnets in our tests, so it is as sure as the calculated order and structure."}, "notes": ["In the calculated order, spins are opposed in all of the U–U pairs at 4.07 Å and in none at 4.86 Å. The real crystal's pattern can be another.", "The values leave out spin–orbit coupling.", "The remaining notes are on the crystal's structure and ground state.", "A partly filled 5f shell has several states in r²SCAN, and a calculation can end in one that is up to 0.1 eV per atom above the lowest, with another gap and another ranking of the magnetic orders.", "The moments on uranium are the spins alone, without the orbital moment, which opposes the spin and is usually as large or larger. The real moments on uranium, and their order, may be quite different, or they may vanish.", "r²SCAN puts the filled 5f levels of uranium too high and the empty ones too low, so the real gap may be much wider than r²SCAN's, as it was by 1.5 to 2 eV in our tests of three dioxides.", "r²SCAN+rVV10 can choose the wrong magnetic order, or give one to a crystal that really has none."], "caution": "The crystal's structure or ground state is in some doubt; see the notes after the results.", "structure": {"cell": {"a": 7.605, "b": 14.192, "c": 7.727, "beta": 111.9}, "sites": [["U", "4g", 0, 0.1434, 0], ["Te", "4i", 0.1303, 0, 0.3387], ["Te", "4i", 0.3415, 0, 0.1236], ["I", "8j", 0.2282, 0.2071, 0.748]], "relaxed_in": "r²SCAN+rVV10", "starting_structure": "a calculated one, made by putting other elements into a structure from the Materials Project or the Crystallography Open Database and relaxing it with the learned potential PET-OMat"}, "values": {"is_altermagnet": false, "largest_spin_moment_within_a_sphere_μB": 2.19}, "ground_state": {"method": "r²SCAN+rVV10", "program": "dft", "energy_above_hull_meV_per_atom": 7, "magnetic_order": "antiferromagnetic"}, "notes_on_the_results": {"notes": ["It isn't an altermagnet, since a translation takes one spin's atoms to the other's, which makes the two spins' bands the same at every k-point. None of the orders that were searched is one.", "The remaining notes are on the crystal's structure and ground state.", "The ground state's band edges weren't searched for again with spin–orbit coupling, so its gap with that may be too wide."]}}